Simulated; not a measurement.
{"material": "amorphous SiO₂/largely crystalline HfO₂ with an oxide layer of 75% P and 25% Nd", "family": "dipole layers between amorphous silica and largely crystalline hafnia", "design": {"dopant": "P", "codopant": "Nd", "share": 25}, "added_cations_1e14_per_cm2": {"Nd": 1.81, "P": 5.44}, "method": "Learned potentials made this structure. NEP89 quenched the two films, and PET-MAD relaxed them, and then, with every mass set to 25 u, melted the middle of the stack at 5000 K, held it at 3200 K for 4.5 ps, cooled it to 1400 K in 9 ps and then to 100 K, and relaxed it. r²SCAN in our DFT code at 500 eV (PAW, Γ point, dipole correction) then relaxed it for up to 12 steps, towards 0.12 eV/Å. Atoms tagged 0 stayed where the potentials put them, and those tagged 2 moved as one body. The undoped stacks' and crystalline oxides' values were calculated beforehand in our DFT code, with the same PAW files. A threshold shift is the vacuum step of a blank, which is the same stack with a layer of HfO₂, less this stack's. The learned potential is poor for open 4f shells, so it melted La in place of Nd, and only the DFT relaxation tells the two apart. There Nd is trivalent, with its 4f electrons held in the core, so their levels are left out of the gap. In trials with P alone, no chain of bonds joined the silica to the hafnia in 3 of 16 cells. The shift of such a cell is that of two separate faces with the oxide between them, and not of a bonded gate stack.", "check_against_measurements": "This method missed its check: for six elements, differences between mean shifts were 0.32 V off, where 0.25 was allowed and predicting no change gives 0.44. That supports a large change's direction, and not its size. The other quantities are unchecked. No measured shift was compared for Nd. No measured shift was compared for P.", "limits": "There is no silicon channel, gate metal or fixed charge, and the layer was put at the interface by hand. The potentials have no explicit long-range electrostatics. PET-MAD's energies favour large dipoles more than r²SCAN's do, so it probably exaggerates differences between layers. The slab's free faces can set its gap. The melt's height is fixed by an assumed volume for each oxide, which the added thickness mostly repeats.", "note": "This is one small glass. Its step scatters from glass to glass by 0.6 to 1.2 V, depending on the layer, so only the mean of many is a prediction. A state's shares are as our DFT code divides it among the atoms, and another division would give other shares.", "caution": "Some of these results are doubtful; see the notes after them.", "zero_of_the_shifts": "The blank only adds HfO₂ to HfO₂, which should shift nothing, yet its vacuum step lies 0.26 ± 0.05 V from that of the stack with no layer, for an unknown cause. So the zero of these shifts is unsure by about that much, and those from the blank were mostly more negative than the measured ones.", "threshold_shift_of_all_cells_V": {"mean": -0.706, "standard_error": 0.099, "cells": 126, "mean_from_the_stack_with_no_layer": -0.432}, "r2SCAN": {"vacuum_step_hafnia_less_silica_eV": -2.734, "slab_gap_eV": 2.962, "highest_filled_state_shares": {"Si": 0.04, "O": 0.95, "Hf": 0.0, "Nd": 0.0, "P": 0.0}, "lowest_empty_state_shares": {"Si": 0.0, "O": 0.39, "Hf": 0.61, "Nd": 0.0, "P": 0.0}, "threshold_shift_V": 1.338, "largest_force_left_eV_per_angstrom": 0.334, "dopants": {"Nd": {"effective_coordination_number": 5.39, "oxygen_bond_angstrom": 2.385, "share_of_its_oxygens_on_Si": 0.25, "share_of_its_oxygens_on_Hf": 0.5}, "P": {"effective_coordination_number": 3.91, "oxygen_bond_angstrom": 1.539, "share_of_its_oxygens_on_Si": 0.39, "share_of_its_oxygens_on_Hf": 0.39}}, "Si_O_Si_bridges": 43, "oxygens_on_one_Si": 11, "O_O_bonds": 0}, "structure_from_the_learned_potentials": {"cell_angstrom": [10.5, 10.5, 30.0], "elements": "Si O O Si O O O O O O O O O O Si O O O O Si O Si O Si O O O Si O O Si O Si Si O O O O O Si O O Si Si Si Si Si O O O O O O Si Si O O O Si Si Si Si O O O O O O Si Si O O O O Hf O O Hf Hf O O Hf O O O O O Hf Hf O O Hf Hf O O Hf O O O O O Hf O O O Hf Hf Hf O O Hf O O O Hf O O O O O O O O Hf O Hf Hf Hf Hf O O O O O O O O Hf Hf Hf Hf O O O Nd P P Nd O O O O P P O O O O O O O O O O O O O P P O", "tags": "10011111001101001000000010101101100110010001010000011001001111001111100122122122222111111222112121112121222112121222112211221121211122121222111111111111111111111111111111", "positions_angstrom": [[4.669, 5.296, 9.703], [6.033, 1.217, 6.267], [3.886, 8.082, 8.583], [3.409, 3.189, 11.241], [6.248, 6.069, 13.289], [1.438, 7.652, 9.673], [9.886, 0.194, 10.121], [7.431, 4.357, 11.522], [4.447, 2.524, 7.994], [1.002, 2.716, 5.23], [3.989, 2.063, 12.335], [8.326, 1.882, 11.295], [8.086, 0.843, 7.953], [1.698, 3.37, 11.41], [3.244, 1.565, 8.523], [6.092, 9.52, 7.799], [1.526, 6.154, 11.785], [9.304, 9.105, 8.002], [6.905, 5.936, 5.995], [1.547, 9.244, 5.834], [5.449, 5.414, 8.246], [9.769, 4.477, 8.463], [0.288, 3.91, 7.362], [2.596, 6.413, 5.957], [6.41, 8.329, 12.145], [10.462, 9.365, 5.555], [7.642, 9.676, 10.125], [6.982, 0.121, 6.969], [2.267, 6.222, 14.266], [4.669, 3.812, 10.342], [2.14, 1.703, 5.845], [0.269, 5.272, 9.533], [2.847, 5.943, 12.716], [4.805, 9.402, 8.77], [7.857, 9.764, 5.901], [8.932, 3.441, 9.352], [3.53, 4.528, 12.424], [8.753, 5.523, 7.772], [1.642, 5.239, 5.359], [5.111, 1.171, 12.919], [5.622, 3.816, 6.094], [9.032, 7.354, 5.938], [8.516, 5.862, 6.208], [9.494, 0.816, 11.577], [4.952, 2.414, 6.443], [8.584, 10.322, 14.368], [9.152, 8.893, 6.366], [4.192, 6.049, 5.937], [2.104, 0.169, 5.293], [2.278, 7.878, 5.252], [9.487, 4.816, 5.347], [2.987, 2.001, 10.032], [3.946, 7.142, 12.548], [5.515, 5.344, 6.61], [2.284, 7.912, 8.334], [5.067, 9.492, 10.326], [2.138, 6.531, 7.512], [2.01, 1.713, 7.481], [8.742, 10.23, 9.038], [5.519, 6.928, 12.153], [1.53, 6.082, 10.162], [8.548, 3.441, 10.922], [3.814, 0.082, 8.361], [1.738, 9.137, 7.437], [3.033, 5.579, 9.718], [8.892, 10.382, 12.791], [5.481, 6.361, 10.626], [6.214, 0.503, 11.981], [6.414, 9.603, 11.171], [0.465, 4.179, 5.772], [3.65, 2.209, 5.495], [7.019, 10.137, 14.838], [7.328, 9.934, 24.704], [2.081, 2.923, 24.721], [7.226, 8.318, 20.507], [2.081, 9.928, 24.709], [4.524, 6.42, 24.77], [1.982, 8.319, 20.582], [5.953, 2.924, 23.229], [9.768, 2.927, 24.767], [7.328, 2.931, 24.697], [0.708, 9.929, 23.237], [9.77, 6.43, 24.761], [4.023, 4.566, 20.155], [8.506, 9.922, 19.972], [0.409, 7.879, 19.097], [6.569, 4.641, 19.037], [5.036, 2.962, 19.255], [7.714, 4.456, 20.705], [2.08, 6.43, 24.72], [4.524, 2.918, 24.765], [0.71, 2.93, 23.246], [2.067, 4.749, 20.635], [7.99, 7.236, 18.961], [10.093, 4.678, 22.952], [7.726, 5.86, 17.624], [2.117, 8.176, 22.757], [1.183, 4.492, 18.833], [6.156, 2.917, 21.072], [0.644, 9.879, 21.099], [7.365, 8.178, 22.752], [0.496, 6.233, 17.916], [10.091, 8.18, 22.946], [1.911, 9.923, 18.848], [2.12, 4.681, 22.764], [8.623, 8.179, 24.334], [3.372, 1.171, 24.342], [7.351, 1.07, 20.567], [1.108, 6.415, 21.184], [7.366, 4.686, 22.748], [1.966, 1.004, 20.564], [4.524, 9.921, 24.768], [6.34, 6.381, 21.073], [9.77, 9.929, 24.76], [8.62, 1.178, 24.331], [7.364, 1.179, 22.746], [3.143, 6.981, 19.598], [5.588, 8.245, 19.341], [10.092, 1.182, 22.947], [4.837, 1.172, 22.946], [6.218, 9.969, 21.168], [8.622, 2.657, 20.294], [4.842, 4.675, 22.954], [3.372, 8.17, 24.343], [4.622, 3.732, 17.359], [4.987, 6.319, 19.49], [8.62, 4.678, 24.334], [10.369, 9.885, 18.964], [5.954, 9.924, 23.235], [6.083, 1.256, 19.049], [3.304, 9.854, 20.837], [0.282, 1.37, 19.357], [2.116, 1.183, 22.758], [4.84, 8.172, 22.952], [9.307, 4.986, 19.768], [7.33, 6.43, 24.713], [1.233, 2.98, 21.12], [0.711, 6.429, 23.243], [5.959, 6.425, 23.24], [3.376, 4.672, 24.348], [10.013, 3.202, 18.766], [2.096, 5.967, 16.751], [3.444, 1.822, 19.462], [9.475, 4.997, 17.286], [7.894, 4.802, 13.707], [2.974, 6.507, 15.608], [5.691, 0.441, 15.049], [4.287, 10.045, 18.586], [6.579, 4.647, 16.042], [0.821, 3.422, 13.87], [9.408, 6.571, 14.174], [10.347, 7.442, 16.4], [9.557, 1.444, 16.654], [0.626, 3.086, 12.46], [9.1, 1.197, 15.144], [5.373, 6.176, 17.468], [7.896, 7.179, 16.063], [0.264, 2.339, 16.817], [9.749, 10.484, 17.153], [5.942, 1.828, 14.287], [3.538, 7.836, 15.875], [0.289, 1.538, 12.233], [9.276, 8.972, 14.875], [4.637, 10.446, 13.996], [4.156, 5.335, 15.48], [8.51, 2.152, 17.538], [5.244, 0.434, 16.454], [9.239, 7.485, 15.349], [5.169, 4.906, 16.559], [9.843, 3.855, 11.913]]}, "structure_after_r2SCAN": {"cell_angstrom": [10.5, 10.5, 30.0], "elements": "Si O O Si O O O O O O O O O O Si O O O O Si O Si O Si O O O Si O O Si O Si Si O O O O O Si O O Si Si Si Si Si O O O O O O Si Si O O O Si Si Si Si O O O O O O Si Si O O O O Hf O O Hf Hf O O Hf O O O O O Hf Hf O O Hf Hf O O Hf O O O O O Hf O O O Hf Hf Hf O O Hf O O O Hf O O O O O O O O Hf O Hf Hf Hf Hf O O O O O O O O Hf Hf Hf Hf O O O Nd P P Nd O O O O P P O O O O O O O O O O O O O P P O", "tags": "10011111001101001000000010101101100110010001010000011001001111001111100122122122222111111222112121112121222112121222112211221121211122121222111111111111111111111111111111", "positions_angstrom": [[4.715, 5.234, 9.705], [6.033, 1.217, 6.267], [3.886, 8.082, 8.583], [3.463, 3.118, 11.238], [6.407, 6.068, 13.29], [1.468, 7.628, 9.691], [9.96, 0.132, 10.081], [7.476, 4.198, 11.523], [4.447, 2.524, 7.994], [1.002, 2.716, 5.23], [4.041, 1.978, 12.332], [8.421, 1.742, 11.314], [8.086, 0.843, 7.953], [1.754, 3.28, 11.528], [3.244, 1.565, 8.523], [6.092, 9.52, 7.799], [1.629, 6.119, 11.804], [9.304, 9.105, 8.002], [6.905, 5.936, 5.995], [1.547, 9.244, 5.834], [5.449, 5.414, 8.246], [9.769, 4.477, 8.463], [0.288, 3.91, 7.362], [2.596, 6.413, 5.957], [6.522, 8.28, 12.069], [10.462, 9.365, 5.555], [7.684, 9.661, 10.084], [6.982, 0.121, 6.969], [2.613, 6.081, 14.28], [4.712, 3.737, 10.314], [2.14, 1.703, 5.845], [0.293, 5.254, 9.551], [3.001, 5.89, 12.646], [4.805, 9.402, 8.77], [7.857, 9.764, 5.901], [8.995, 3.397, 9.367], [3.641, 4.459, 12.381], [8.753, 5.523, 7.772], [1.642, 5.239, 5.359], [5.121, 1.01, 12.868], [5.622, 3.816, 6.094], [9.032, 7.354, 5.938], [8.516, 5.862, 6.208], [9.579, 0.659, 11.574], [4.952, 2.414, 6.443], [8.612, 9.858, 14.25], [9.152, 8.893, 6.366], [4.192, 6.049, 5.937], [2.104, 0.169, 5.293], [2.278, 7.878, 5.252], [9.487, 4.816, 5.347], [2.978, 1.981, 10.035], [4.083, 7.097, 12.496], [5.515, 5.344, 6.61], [2.284, 7.912, 8.334], [5.088, 9.472, 10.326], [2.138, 6.531, 7.512], [2.01, 1.713, 7.481], [8.773, 10.238, 9.017], [5.667, 6.865, 12.125], [1.572, 6.056, 10.166], [8.611, 3.304, 10.932], [3.814, 0.082, 8.361], [1.738, 9.137, 7.437], [3.078, 5.543, 9.736], [8.998, 10.1, 12.708], [5.589, 6.257, 10.62], [6.291, 0.458, 11.942], [6.467, 9.564, 11.117], [0.465, 4.179, 5.772], [3.65, 2.209, 5.495], [7.018, 9.785, 14.665], [7.602, 8.894, 24.363], [2.354, 1.883, 24.381], [7.454, 7.307, 20.171], [2.355, 8.888, 24.368], [4.798, 5.38, 24.43], [2.248, 7.26, 20.27], [6.227, 1.883, 22.889], [10.042, 1.887, 24.427], [7.602, 1.891, 24.357], [0.982, 8.889, 22.897], [10.044, 5.39, 24.42], [4.323, 3.398, 19.766], [8.787, 8.878, 19.625], [0.689, 6.805, 18.878], [6.757, 3.584, 18.696], [5.296, 1.876, 18.742], [7.898, 3.351, 20.361], [2.354, 5.39, 24.379], [4.798, 1.878, 24.424], [0.984, 1.89, 22.906], [2.409, 3.849, 20.287], [8.258, 6.273, 18.669], [10.367, 3.638, 22.611], [8.102, 4.826, 17.389], [2.391, 7.136, 22.417], [1.394, 3.684, 18.559], [6.421, 1.856, 20.676], [0.945, 8.804, 20.786], [7.639, 7.138, 22.412], [0.786, 5.374, 17.473], [10.365, 7.139, 22.605], [2.201, 8.786, 18.502], [2.394, 3.641, 22.424], [8.897, 7.138, 23.994], [3.646, 0.131, 24.002], [7.662, 0.039, 20.203], [1.291, 5.39, 20.896], [7.64, 3.646, 22.408], [2.322, -0.109, 20.202], [4.797, 8.881, 24.427], [6.639, 5.312, 20.754], [10.044, 8.888, 24.42], [8.894, 0.138, 23.991], [7.637, 0.139, 22.405], [3.423, 5.739, 19.567], [5.754, 7.198, 19.109], [10.366, 0.142, 22.607], [5.111, 0.132, 22.606], [6.528, 8.988, 20.851], [9.004, 1.651, 20.287], [5.116, 3.634, 22.614], [3.646, 7.13, 24.003], [4.878, 2.908, 16.906], [5.296, 5.218, 19.216], [8.894, 3.638, 23.994], [10.621, 8.781, 18.583], [6.228, 8.884, 22.894], [6.374, 0.178, 18.702], [3.605, 8.8, 20.472], [0.586, 0.192, 19.133], [2.39, 0.143, 22.417], [5.114, 7.132, 22.612], [9.305, 3.893, 19.086], [7.604, 5.39, 24.373], [1.44, 2.03, 20.625], [0.985, 5.389, 22.902], [6.233, 5.384, 22.9], [3.649, 3.632, 24.007], [10.501, 2.145, 18.811], [2.577, 5.389, 16.641], [3.712, 0.716, 18.985], [9.841, 4.393, 16.613], [8.064, 4.739, 13.613], [3.454, 6.024, 15.554], [5.673, 0.039, 14.895], [4.513, 8.937, 18.112], [6.875, 3.867, 15.666], [0.823, 3.241, 13.953], [9.844, 6.211, 14.015], [10.554, 7.076, 16.335], [9.744, 0.694, 16.6], [0.668, 2.938, 12.53], [9.21, 0.64, 15.12], [5.733, 5.296, 17.228], [8.178, 6.357, 15.861], [0.507, 1.515, 16.795], [9.915, 9.706, 16.955], [5.892, 1.503, 14.327], [4.106, 7.266, 16.049], [0.347, 1.392, 12.276], [9.164, 8.457, 14.787], [4.637, 10.149, 13.782], [4.493, 4.787, 15.206], [8.778, 1.363, 17.598], [5.19, -0.121, 16.285], [9.458, 6.987, 15.243], [5.477, 4.13, 16.223], [9.891, 3.708, 11.965]]}, "notes_on_the_results": {"known_limit": "Where our DFT code holds a lanthanide's 4f shell in the core, it uses pslibrary's PAW files with an added f projector. That projector was set by agreement with VASP, so a repeat in VASP isn't wholly independent. "}, "run_times": ["melt and quench of 2 cells with the learned potential PET-MAD, 64 runs (170 atoms): 2,519 to 5,143 s each on 4 vCPUs (AMD EPYC, Intel Xeon).", "r²SCAN relaxation in our DFT code, 127 runs (170 atoms): 147 to 1,183 s each on 16 vCPUs (AMD EPYC, Intel Xeon).", "HSE06 single point in our DFT code, 4 runs (170 atoms): 701 to 963 s each on 16 vCPUs (Intel Xeon).", "r²SCAN relaxation in our DFT code (170 atoms): 905 s on 16 vCPUs (Intel Xeon)."]}